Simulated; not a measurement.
{"formula": "Cs2CO3", "space_group": "P2_1/c", "property": "relaxed structure and ground state", "method": {"name": "optB86b-vdW", "program": "VASP 6.6.1", "in_general": "The crystal is relaxed with density functional theory in VASP, a plane-wave PAW code, using optB86b-vdW, a nonlocal van der Waals functional, with spin. DFT starts from a learned potential's guess (PET-MAD or PET-OMat) where that lies near the starting structure, and from the starting structure too where the guess goes far. A few collinear magnetic orders are tried wherever a moment survives, and the relaxation keeps the starting symmetry unless such an order lowers it. All this is at 0 K, for perfectly ordered crystals, without zero-point energy, spin–orbit coupling or a Hubbard U. VASP gives the energies, forces and stresses, and our own optimiser moves the atoms and the cell, with the stress corrected for the finite cutoff."}, "values": {"volume_Å3_per_atom": 20.56, "density_g_per_cm3": 4.39, "formation_energy_eV_per_atom": -1.89, "band_gap_eV": 3.55, "least_direct_gap_eV": 3.58, "magnetic_order": "none"}, "structure": {"cell": {"a": 6.075, "b": 10.115, "c": 8.105, "beta": 97.84}, "sites": [["Cs", "4e", 0.2445, 0.2006, 0.4837], ["Cs", "4e", 0.2531, 0.5874, 0.3246], ["C", "4e", 0.2687, 0.5724, 0.7403], ["O", "4e", 0.1377, 0.6078, 0.8468], ["O", "4e", 0.2432, 0.0428, 0.1671], ["O", "4e", 0.4274, 0.6504, 0.7057]], "relaxed_in": "optB86b-vdW", "starting_structure": "a calculated one from the Materials Project", "before_relaxation": {"space_group": "P2_1/c", "cell": {"a": 6.166, "b": 10.399, "c": 7.989, "beta": 97.02}, "sites": [["Cs", "4e", 0.2385, 0.2163, 0.4773], ["Cs", "4e", 0.2582, 0.5834, 0.3183], ["C", "4e", 0.2542, 0.5803, 0.7367], ["O", "4e", 0.0982, 0.6262, 0.8141], ["O", "4e", 0.2415, 0.0364, 0.1774], ["O", "4e", 0.4234, 0.6504, 0.7154]]}}, "notes_on_the_results": {"notes": ["Relaxed Cs₂CO₃: space group P2_1/c, 24 atoms in the primitive cell, 20.56 Å³ per atom, 4.39 g/cm³", "Neighbours: Cs1 has 8 O (6 at 2.99 to 3.34 and 2 at 3.82 to 3.93 Å), 2 C at 3.41 and 3.69 Å and 2 Cs at 3.83 and 3.88 Å [1 more C at 4.09 Å]. Cs2 has 9 O (8 at 3.06 to 3.25 and 1 at 3.85 Å), 4 C at 3.36 to 3.53 Å and 2 Cs at 3.83 and 3.88 Å [1 more O at 4.39 Å]. C has 3 O (1 at 1.30 and 2 at 1.31 Å) and 5 Cs at 3.36 to 3.53 Å. O1 has 1 C at 1.30 Å and 7 Cs (4 at 3.01 to 3.34 and 3 at 3.82 to 3.93 Å). O2 has 1 C at 1.31 Å and 5 Cs at 2.99 to 3.09 Å. O3 has 1 C at 1.31 Å and 5 Cs at 3.03 to 3.19 Å.", "DFT ends in this structure both from the starting structure and from a learned potential's guess.", "Formation energy: −1.890 eV per atom, from bcc Cs (space group Im-3m), graphite (space group P6_3/mmc) and O₂ molecules.", "Magnetism: no moments survive from a start with parallel spins.", "Band gap (optB86b-vdW): 3.55 eV, indirect, from a point near k = (0.26, 0, −0.16) to Γ. At their nearest, the two edges' k-points lie 0.28 Å⁻¹ apart. The least direct gap is 3.58 eV, at Γ. Here k is in the reciprocal axes of the conventional cell."]}, "run_times": {"this_calculation": ["The learned potential PET-MAD, first guess at the structure, which DFT may not use (24 atoms): 13 s on 4 vCPUs (Intel Xeon).", "VASP, optB86b-vdW single point, 3 runs (24 atoms): from 76 s (12 k-points, spin-polarised, light settings) to 3.0 min (40 k-points) on 32 vCPUs, summing to 5.8 min.", "The learned potential PET-OMat, finite-difference Hessian to precondition DFT's relaxation, 2 runs (24 atoms): 9 to 16 s each on 4 vCPUs.", "VASP, optB86b-vdW relaxation, 2 runs (24 atoms): 13 min (8 k-points, 16 steps) and 18 min (12 k-points, 18 steps) on 32 vCPUs.", "VASP, optB86b-vdW single point with band energies (24 atoms, 24 k-points, bands at 97 k-points): 7.4 min on 32 vCPUs (AMD EPYC).", "Together these used 24 vCPU-hours."]}}